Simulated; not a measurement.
{"film": "amorphous In–Ga oxide (In:Ga = 1:2)", "defect": "one H in an oxygen vacancy", "series": "Single H atoms in oxygen vacancies in amorphous In–Ga oxide (In:Ga = 1:2), from site to site", "method": "Plane-wave PAW DFT in our DFT code, at the one k-point (¼, ¼, ¼) and at the film's own fixed lattice. r²SCAN found the structures, with the middle of a smooth cutoff at 330 eV in the searches and then at 540 eV. HSE06, DD-PBE0 and HISS are single points at those structures, at 510 eV. DD-PBE0 has 1/ε∞ = 0.284 of exact exchange, by the film's calculated ε∞, and HISS is a double range-separated hybrid. An even number of electrons was relaxed without spin, and then tested for a lower magnetic state in r²SCAN, but in the hybrids only at saddles with a narrow gap. \"HSE06, relaxed\" is no single point, but has each structure converged again in HSE06. At each charge DFT relaxed starting structures about the site, and for a full shell that stayed there a learned potential proposed more. The lowest form at the site was taken, which needn't be the lowest in the cell. Where hops were searched, it then settled, step by step, into any lower minimum that it reaches with its electrons kept, either over less than 0.2 eV or, if that minimum is no hop away, by a way no higher than its lowest hop. Values are for the settled form unless they say otherwise. Only forms with the H on metal were searched, and a hydroxyl beside trapped electrons may lie lower. Further electrons count as the defect's if a metal within 4.2 Å of the H has a good share of them, so their trap may be a new bond beside it. Some starts at −1 moved metals or an O by 1 to 3 Å to make room for one, and how fast such a form arises is unknown. The learned potential followed up only the first round of those starts, and only where that gave a new or lower form. A formation energy has the Fermi level at the conduction edge, counts O from ½O₂ and H from ½H₂ at rest, and has Kumagai and Oba's correction for a charge's images. A level (q/q′) is the Fermi level at which those charges tie. Levels are counted from the same method's conduction edge in the perfect cell, with its atoms at rest, so a negative one is in the gap and a positive one in the band. That edge is at Γ, from a 2×2×2 mesh. Electrons that spread over more than a quarter of the atoms are the band's, and give no value. Atoms' shares and charges, lengths and harmonic wavenumbers are r²SCAN's. A free energy adds the ideal gas and three modes for each atom that comes or goes, and no other change in the film's vibrations or edges. To see whether the glass itself had relaxed, each full shell's form was undone, with any missing O put back in the best of up to 25 holes. A form one hop away wasn't, and may include such a gain. It's the end of one of the lowest few hops, and others may end lower. In, Ga and Zn count as bonded to O within 2.65, 2.35 and 2.5 Å, and to H within 2.45, 2.2 and 2.25. A bond to O is broken or made if it passes that by 0.15 Å on both sides. Coordinates are in Å from the O, the vacant site, the H or the middle of two H.", "film's_making": "The film is modelled by 8 cubic, periodic and stoichiometric cells of 180 atoms, with no surface and no hydrogen of their own. A learned potential cooled each from a melt, at 10 K/ps from 1,900 to 700 K, at no pressure. r²SCAN relaxed the cells to zero pressure, though a cube keeps a shear stress of about 1 GPa, and aged them: it put a vacancy (neutral, and +2) or a proton at each O, or a hydride beside each metal atom, relaxed, undid that and relaxed again, and kept any form that was over 0.04 eV lower with no O–O or metal–metal bond. A wider search can still find lower ones. A sputtered or ALD film isn't made so, and its structure may differ.", "known_errors": "At 34 sites r²SCAN's search was repeated with twice the effort and another seed. Of their 60 forms, 49 kept their energy within 0.05 eV. Seven came out lower, by up to 0.4 eV (about 30% of r²SCAN's gap), and four higher, by up to 0.75. Forms in five compositions were relaxed again in cells eight times as large, in r²SCAN at the lower cutoff and with no new search. Some bare vacancies then gave their electrons to the band, and fell by 0.4 to 1.5 eV (30% of r²SCAN's gap or more), so the small cell can hold forms that a film wouldn't. They were all three neutral ones whose filled level lay within 0.3 eV of the conduction edge, three of 13 from there to 0.7, and seven of nine at +1 within 0.6, but none of 13 deeper forms. With electrons kept at the defect, 39 levels moved by 0.05 eV (root mean square; 4% of that gap), and 81 formation energies by 0.06, but 20 others, in which more than five atoms move over 0.5 Å, by 0.18 (15%). At the same structures, 16 r²SCAN levels differed in VASP by 0.04 eV, and 40 formation energies by 0.07 (root mean squares; 3 and 5% of the gap). From each method's conduction edge, 29 levels lay on average 0.57 eV higher in r²SCAN than in the RPA with G₀W₀'s edge, and 0.40 higher in HSE06 (19 and 14% of G₀W₀'s gap). DD-PBE0's and HISS's differed from the RPA's by 2 and 5% of it (root mean squares), though their gaps are 17% wider. Those tests were made before starts that rearrange the film were added at −1. With about twice the starts, that form's energy then stayed within 0.05 eV at 11 of 16 sites, fell at two, by up to 0.7 eV (about half of r²SCAN's gap), and rose at three, by up to 0.5. In cells eight times as large, 20 forms with two electrons trapped beside one H were relaxed again too. Five of the nine whose filled level lay over r²SCAN's conduction edge or within 0.3 eV of it gave them to the band, but none of 11 deeper ones. With their electrons kept, their levels moved by 0.05 eV (root mean square; 3% of r²SCAN's gap). ", "lab_check": "We found no measured thermodynamic level or formation energy of this defect in an amorphous film, so those and their trends with composition are unchecked. In crystalline ZnO, r²SCAN makes H on an O site a shallow donor, as is observed. Five of hydrogen's harmonic wavenumbers in crystalline ZnO and In₂O₃ were 5.3% from measured ones in r²SCAN (root mean square, with the stretches' anharmonicity taken out), which just misses our bar of 5%. This defect's two were 8% low and 5% high. HSE06's gap of amorphous InGaZnO₄ is 21% under measured ones, and DD-PBE0's and HISS's are 8 to 9% over.", "cell": {"atoms": "In24 Ga48 O108", "side_Å": 12.97, "film's_density_g/cm³": 5.82}, "site": "cell 3, site 164 (InGa2), an O that was chosen at random, apart from its cell's others", "that_O_in_the_perfect_film": {"its_metals_(and_how_many_O_each_has)": "Ga at 1.94 Å (5 O), Ga at 1.97 Å (5 O), In at 2.19 Å (6 O)", "Bader_charge_e": -1.31, "electron's_potential_energy_over_the_mean_at_O_eV": 0.69, "atoms_within_3.5_Å_xyz": "O 0.00 0.00 0.00; Ga 1.28 0.43 1.40; Ga -0.41 1.88 -0.41; In 0.98 -1.27 -1.49; O 1.10 2.16 0.78; O 0.30 -0.77 2.57; Ga -1.52 -1.28 1.84; O 2.65 -0.05 -1.22; O -2.33 1.67 -0.78; O -0.79 -2.43 -1.53; O -2.15 0.55 1.99; O 2.77 -0.94 1.28; O 0.16 2.40 -2.12; O 0.16 -0.47 -3.29; O 1.33 -3.07 -0.03; O -2.79 -1.97 0.59"}, "cell's_gap_eV": {"r²SCAN": 1.88, "HSE06": 2.96, "DD-PBE0": 3.99, "HISS": 3.95, "HSE06, relaxed": 3.03}, "calculated_static_permittivity_in_the_correction": 12.8, "charges": [{"charge": "+1", "starting_structures": "28", "hydrogen_is": "H on metal", "hydrogen": [{"nearest_O_Å": 2.518, "its_metals": "Ga at 1.72 Å (4 O), In at 2.01 Å (5 O)", "Bader_charge_e": -0.5}], "from_the_chosen_site_Å": 0.54, "film's_change": {"furthest_move": "Ga by 0.55 Å", "move_over_0.5_Å": "1 Ga"}, "atoms_within_3.5_Å_xyz": "H 0.00 0.00 0.00; Ga 0.85 0.73 1.31; In 0.68 -1.00 -1.61; O -0.15 -0.46 2.47; O 0.36 2.41 0.70; O 2.25 0.32 -1.29; O 2.38 -0.64 1.19; O -1.19 -1.95 -1.52; Ga -1.98 -1.02 1.85; O 0.94 -2.80 -0.13; Ga -0.96 2.75 -0.58; In 0.99 -2.32 1.95; O -2.54 0.85 1.89; Ga -0.95 -3.16 -0.21; O -0.23 -0.10 -3.30; O -1.08 -2.73 1.58", "H's_wavenumbers_cm⁻¹": [1457, 909, 779], "of_which_the_images'_correction_in_r²SCAN_eV": 0.11, "to_add_for_a_free_energy_eV": {"for its O, against 0.2 bar of O₂": {"100 °C": -0.39}, "for its H, against 0.05 bar of H₂": {"100 °C": 0.31}, "note": "Those two gases can't be in equilibrium together. In H₂, water sets a far lower potential for O, which wasn't calculated."}}, {"charge": "0", "starting_structures": "10, of which 2 trapped their charge elsewhere in the film and 6 gave electrons to the conduction band", "hydrogen_is": "H on metal", "hydrogen": [{"nearest_O_Å": 2.48, "its_metals": "Ga at 1.73 Å (4 O), In at 1.99 Å (5 O)", "Bader_charge_e": -0.5}], "trapped_electrons": {"of_the_highest_filled_level": "Ga with 3 O has 42% (and gains 0.60 e)"}, "from_the_chosen_site_Å": 0.55, "film's_change": {"furthest_move": "O by 2.22 Å", "move_over_0.5_Å": "2 O and 1 Ga", "bonds_broken": "1 In–O and 2 Ga–O", "bonds_made": "3 Ga–O"}, "trapped_electrons'_Kohn–Sham_level_eV": {"r²SCAN": -0.49, "HSE06": -1.04, "DD-PBE0": -1.98, "HISS": -1.68, "HSE06, relaxed": -1.09}}, {"charge": "−1", "starting_structures": "97, of which 62 gave electrons to the conduction band, 7 trapped their charge elsewhere in the film and 2 went to another place or bonding", "hydrogen_is": "H on metal", "hydrogen": [{"nearest_O_Å": 2.52, "its_metals": "Ga at 1.70 Å (4 O), In at 2.14 Å (5 O)", "Bader_charge_e": -0.51}], "trapped_electrons": {"of_the_highest_filled_level": "In with 4 O has 22% (and gains 0.59 e), In with 4 O has 18% (and gains 0.57 e)", "closest_of_those_metals": "In–In at 2.83 Å, against 3.45 in the perfect film"}, "from_the_chosen_site_Å": 0.56, "film's_change": {"furthest_move": "O by 2.05 Å", "move_over_0.5_Å": "2 O, 2 In and 1 Ga", "bonds_broken": "3 In–O", "bonds_made": "2 In–O and 3 Ga–O"}, "atoms_within_3.5_Å_xyz": "H 0.00 0.00 0.00; Ga 0.86 0.75 1.26; In 0.73 -1.01 -1.73; O -0.11 -0.45 2.48; O 0.45 2.45 0.64; O 2.23 0.35 -1.30; O 2.40 -0.58 1.20; O 0.93 -2.71 -0.25; O -1.15 -1.96 -1.78; Ga -1.94 -1.02 1.95; Ga -0.88 2.82 -0.61; In 1.04 -2.29 1.86; Ga -1.04 -2.98 -0.30; O -0.23 0.17 -3.20; O -1.01 -2.71 1.54; O -2.49 0.87 1.97; O -2.59 2.07 -0.80", "H's_wavenumbers_cm⁻¹": [1444, 882, 792], "trapped_electrons'_Kohn–Sham_level_eV": {"r²SCAN": -0.58, "HSE06": -1.18, "DD-PBE0": -2.09, "HISS": -1.72, "HSE06, relaxed": -1.18}, "of_which_the_images'_correction_in_r²SCAN_eV": 0.03, "to_add_for_a_free_energy_eV": {"for its O, against 0.2 bar of O₂": {"100 °C": -0.39}, "for its H, against 0.05 bar of H₂": {"100 °C": 0.31}, "note": "Those two gases can't be in equilibrium together. In H₂, water sets a far lower potential for O, which wasn't calculated."}}], "level_(+1/−1)_from_the_conduction_edge_eV": {"r²SCAN": 0.84, "HSE06": 0.62, "DD-PBE0": 0.2, "HISS": 0.38, "HSE06, relaxed": 0.58}, "stable_charge_at_the_conduction_edge,_before_any_hop": {"r²SCAN": "+1", "HSE06": "+1", "DD-PBE0": "+1", "HISS": "+1", "HSE06, relaxed": "+1"}, "those_methods_agree_on_it": true, "formation_energy_of_this_site's_vacancy_with_no_H,_before_any_settling_elsewhere,_by_charge_eV": {"+2": {"r²SCAN": 2.43, "HSE06": 2.55, "DD-PBE0": 3.43, "HISS": 3.47, "HSE06, relaxed": 2.62}, "0": {"r²SCAN": 4.02, "HSE06": 3.74, "DD-PBE0": 3.78, "HISS": 4.0, "HSE06, relaxed": 3.74}}, "energy_of_filling_it_from_H₂,_for_each_H,_with_electrons_at_the_conduction_edge_eV": {"from charge 0 to +1": {"r²SCAN": -1.02, "HSE06": -0.75, "DD-PBE0": -0.34, "HISS": -0.47, "HSE06, relaxed": -0.7}, "from charge +2 to +1": {"r²SCAN": 0.57, "HSE06": 0.44, "DD-PBE0": 0.0, "HISS": 0.06, "HSE06, relaxed": 0.42}}, "repeats": [{"method": "Exact exchange with RPA correlation in our DFT code, on r²SCAN's orbitals, with a screening cutoff of 200 eV and at the same k-point and structures. The program warns of so coarse a mesh, but in one InGaZnO₄ cell a 2×2×2 one moved a level and two barriers by under 0.01 eV (about 1% of a barrier). The gap and the edge are G₀W₀'s, on r²SCAN, with a 2×2×2 mesh and a screening cutoff of 100 eV, and the images' correction is r²SCAN's.", "cell's_gap_eV": 3.41, "level_(+1/−1)_from_the_conduction_edge_eV": 0.22}], "notes": ["At charge 0, in r²SCAN, the highest filled level lies over the conduction edge or within 0.6 eV of it, so in a larger cell the band may take its electrons."], "note_on_the_runs": "A run of rough relaxations has up to four, with the time of all and the steps of the longest.", "run_times": ["rough r²SCAN relaxations of a search, in our DFT code, 14 runs (180 atoms): 57 to 435 s each on 8 vCPUs (AMD EPYC).", "relaxations with a learned potential, and not DFT (180 atoms): 6 s on one shared H100.", "rough r²SCAN relaxations of a search, in our DFT code, 55 runs (180 atoms): 142 to 2,563 s each on 4 vCPUs (AMD EPYC, AMD EPYC 9755, Intel Xeon).", "r²SCAN relaxation and single point, in our DFT code, 5 runs (180 atoms): 154 to 483 s each on 8 vCPUs (AMD EPYC, AMD EPYC 9755).", "single points in HSE06, DD-PBE0, HISS, with the search for lower states, in our DFT code, 3 runs (180 atoms): 42 to 124 s each on one H100.", "HSE06 relaxation and single point, in our DFT code, 3 runs (180 atoms): 24 to 62 s each on one H100.", "single points in HSE06, DD-PBE0, HISS, with the search for lower states, in our DFT code, 2 runs (180 atoms): 36 to 37 s each on one H200.", "HSE06 relaxation and single point, in our DFT code, 2 runs (180 atoms): 19 to 20 s each on one H200.", "r²SCAN force constants by finite differences, in our DFT code, 3 runs (180 atoms): 154 to 363 s each on 8 vCPUs (AMD EPYC, AMD EPYC 9755).", "the molecule O₂ in each method, in our DFT code (2 atoms): 44 s on one H200.", "the molecule H₂ in each method, in our DFT code (2 atoms): 43 s on one H200.", "single point with r²SCAN, then GW, in our DFT code (180 atoms): 54 s on one H100.", "single point with r²SCAN, then the RPA, in our DFT code, 2 runs (180 atoms): 101 s each on one H100.", "single points in r²SCAN, HSE06, DD-PBE0, HISS, with the search for lower states, in our DFT code (180 atoms): 122 s on one H200.", "single points in HSE06, with the search for lower states, in our DFT code (180 atoms): 35 s on one H200."]}